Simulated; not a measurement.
{"material": "amorphous SiO₂/largely crystalline HfO₂ with an oxide layer of 75% Ta and 25% Pr", "family": "dipole layers between amorphous silica and largely crystalline hafnia", "design": {"dopant": "Pr", "codopant": "Ta", "share": 75}, "added_cations_1e14_per_cm2": {"Pr": 1.81, "Ta": 5.44}, "method": "Learned potentials made this structure. NEP89 quenched the two films, and PET-MAD relaxed them, and then, with every mass set to 25 u, melted the middle of the stack at 5000 K, held it at 3200 K for 4.5 ps, cooled it to 1400 K in 9 ps and then to 100 K, and relaxed it. r²SCAN in our DFT code at 500 eV (PAW, Γ point, dipole correction) then relaxed it for up to 12 steps, towards 0.12 eV/Å. Atoms tagged 0 stayed where the potentials put them, and those tagged 2 moved as one body. The undoped stacks' and crystalline oxides' values were calculated beforehand in our DFT code, with the same PAW files. A threshold shift is the vacuum step of a blank, which is the same stack with a layer of HfO₂, less this stack's. The learned potential is poor for open 4f shells, so it melted La in place of Pr, and only the DFT relaxation tells the two apart. There Pr is trivalent, with its 4f electrons held in the core, so their levels are left out of the gap.", "check_against_measurements": "This method missed its check: for six elements, differences between mean shifts were 0.32 V off, where 0.25 was allowed and predicting no change gives 0.44. That supports a large change's direction, and not its size. The other quantities are unchecked. No measured shift was compared for Pr.", "limits": "There is no silicon channel, gate metal or fixed charge, and the layer was put at the interface by hand. The potentials have no explicit long-range electrostatics. PET-MAD's energies favour large dipoles more than r²SCAN's do, so it probably exaggerates differences between layers. The slab's free faces can set its gap. The melt's height is fixed by an assumed volume for each oxide, which the added thickness mostly repeats.", "note": "This is one small glass. Its step scatters from glass to glass by 0.6 to 1.2 V, depending on the layer, so only the mean of many is a prediction. A state's shares are as our DFT code divides it among the atoms, and another division would give other shares.", "caution": "Some of these results are doubtful; see the notes after them.", "zero_of_the_shifts": "The blank only adds HfO₂ to HfO₂, which should shift nothing, yet its vacuum step lies 0.26 ± 0.05 V from that of the stack with no layer, for an unknown cause. So the zero of these shifts is unsure by about that much, and those from the blank were mostly more negative than the measured ones. This layer's mean shift is negative from the blank and positive from the stack with no layer, so the calculation doesn't show which way it moves a threshold.", "threshold_shift_of_all_cells_V": {"mean": -0.26, "standard_error": 0.074, "cells": 127, "mean_from_the_stack_with_no_layer": 0.009}, "r2SCAN": {"vacuum_step_hafnia_less_silica_eV": -1.371, "slab_gap_eV": 3.826, "highest_filled_state_shares": {"Si": 0.0, "O": 0.95, "Hf": 0.05, "Ta": 0.0, "Pr": 0.0}, "lowest_empty_state_shares": {"Si": 0.01, "O": 0.36, "Hf": 0.05, "Ta": 0.56, "Pr": 0.01}, "threshold_shift_V": -0.173, "largest_force_left_eV_per_angstrom": 0.078, "dopants": {"Pr": {"effective_coordination_number": 5.22, "oxygen_bond_angstrom": 2.429, "share_of_its_oxygens_on_Si": 0.27, "share_of_its_oxygens_on_Hf": 0.45}, "Ta": {"effective_coordination_number": 4.7, "oxygen_bond_angstrom": 1.918, "share_of_its_oxygens_on_Si": 0.24, "share_of_its_oxygens_on_Hf": 0.48}}, "Si_O_Si_bridges": 43, "oxygens_on_one_Si": 10, "O_O_bonds": 0}, "structure_from_the_learned_potentials": {"cell_angstrom": [10.5, 10.5, 30.0], "elements": "Si O Si Si Si O O O O Si O O Si O O O O O Si O O Si O O Si Si O Si O Si O O O O Si O O Si O Si O O O Si Si O Si Si Si O Si O O O Si O O O O O O O O Si O O O O O Si O O Hf O Hf O O O O O O Hf O O O Hf Hf O Hf O O Hf Hf Hf O O Hf O Hf O O Hf Hf Hf O Hf O O O Hf O O Hf Hf Hf O O O O O O Hf O O Hf O O O O O O O O O O Hf O O Hf Hf O O O O O O O Ta O O Ta Pr O O Ta O O O O Pr O Ta O O O O Ta O O Ta", "tags": "00001001110001000001110011011001110110111000011011000011100110111100100022121212221221212222211121112112212222112212212112211122222111111211111111111111111111111111111111", "positions_angstrom": [[8.664, 9.329, 6.448], [10.185, 8.838, 6.387], [7.684, 6.596, 6.301], [7.259, 2.282, 8.727], [4.569, 0.179, 14.376], [2.057, 10.131, 6.369], [5.978, 1.662, 7.934], [2.665, 6.087, 11.892], [3.338, 6.168, 14.391], [2.788, 2.385, 9.29], [9.453, 3.037, 5.454], [3.985, 9.291, 7.844], [4.941, 5.082, 6.474], [9.98, 2.204, 10.241], [10.035, 4.465, 7.704], [1.264, 8.725, 8.433], [8.048, 9.364, 7.968], [1.68, 3.224, 8.501], [7.469, 8.053, 8.768], [0.766, 0.079, 13.346], [3.584, 7.352, 9.768], [0.823, 9.132, 12.608], [6.226, 5.941, 5.958], [8.746, 0.332, 5.838], [5.233, 4.353, 9.406], [4.025, 6.54, 11.114], [8.416, 2.32, 7.612], [9.133, 0.855, 10.456], [4.185, 3.138, 9.511], [5.539, 1.998, 6.388], [4.389, 0.881, 6.117], [0.765, 5.847, 14.036], [10.29, 7.467, 10.15], [7.673, 1.202, 9.853], [3.386, 0.126, 7.159], [2.08, 2.242, 10.75], [0.598, 4.535, 10.257], [2.026, 5.938, 6.322], [3.385, 0.962, 15.112], [5.145, 9.162, 11.95], [6.74, 3.704, 9.35], [6.88, 1.986, 5.465], [7.811, 8.13, 5.7], [4.512, 8.522, 9.146], [0.859, 4.606, 8.618], [8.864, 0.572, 12.024], [0.656, 3.035, 10.982], [1.22, 8.806, 6.812], [2.085, 6.462, 13.363], [4.988, 5.307, 10.696], [9.922, 4.499, 6.075], [8.8, 5.603, 5.679], [1.813, 5.718, 7.923], [5.887, 7.891, 8.627], [9.096, 7.516, 11.284], [8.923, 1.92, 20.551], [4.163, 9.976, 12.972], [4.932, 5.23, 8.078], [3.539, 5.602, 5.856], [1.476, 9.227, 11.112], [9.802, 8.517, 12.427], [0.9, 5.006, 5.558], [4.849, 9.544, 10.398], [0.514, 8.896, 9.829], [7.863, 8.092, 10.344], [9.939, 10.125, 9.781], [4.967, 3.49, 6.164], [1.839, 7.519, 6.069], [6.302, 3.436, 19.044], [8.409, 1.913, 6.041], [7.998, 6.759, 7.916], [3.024, 1.074, 8.402], [6.224, 5.334, 23.02], [7.336, 3.584, 22.729], [5.94, 8.249, 16.807], [10.057, 0.081, 22.532], [4.429, 6.76, 16.898], [7.666, 1.835, 24.543], [9.836, 10.353, 18.588], [4.857, 1.831, 24.495], [10.056, 3.577, 22.528], [3.56, 0.081, 24.118], [10.333, 7.476, 18.35], [2.088, 0.08, 22.726], [7.337, 0.086, 22.73], [3.381, 5.985, 18.401], [0.972, 1.831, 23.009], [8.374, 8.138, 20.446], [0.974, 8.831, 23.011], [2.415, 8.832, 24.541], [2.415, 1.834, 24.534], [8.812, 3.581, 24.116], [0.974, 5.33, 23.01], [6.15, 2.816, 17.252], [2.719, 0.072, 19.186], [2.31, 7.434, 19.056], [6.225, 8.835, 23.018], [0.967, 2.956, 15.128], [6.573, 7.089, 20.22], [2.333, 1.988, 17.403], [4.808, 0.084, 22.535], [10.065, 6.999, 20.328], [5.021, 3.992, 20.366], [8.811, 0.083, 24.118], [7.668, 5.332, 24.546], [10.045, 3.544, 20.392], [10.109, 1.832, 24.488], [4.858, 5.332, 24.494], [2.086, 7.081, 22.728], [6.221, 1.834, 23.019], [4.9, 9.585, 15.585], [9.008, 6.811, 16.008], [3.56, 7.08, 24.12], [3.558, 3.581, 24.118], [8.882, 10.468, 20.453], [10.055, 7.08, 22.528], [4.858, 8.831, 24.491], [0.5, 8.843, 20.74], [2.415, 5.331, 24.54], [7.833, 1.678, 16.982], [1.08, 2.079, 20.901], [8.814, 7.081, 24.119], [7.668, 8.837, 24.545], [2.214, 5.098, 16.895], [2.479, 2.123, 19.502], [0.608, 5.312, 20.912], [4.807, 7.082, 22.535], [10.11, 5.329, 24.484], [4.807, 3.581, 22.536], [2.087, 3.583, 22.723], [10.11, 8.826, 24.487], [4.977, 1.267, 17.805], [7.592, 9.292, 17.174], [5.713, 8.781, 20.833], [6.586, 5.242, 21.035], [5.142, 10.484, 19.775], [10.153, 4.717, 16.874], [7.336, 7.085, 22.735], [1.271, 9.102, 18.833], [3.434, 0.151, 16.973], [0.624, 3.185, 18.725], [7.039, 6.906, 18.219], [6.351, 6.903, 15.263], [4.368, 1.907, 20.399], [4.828, 6.026, 19.684], [8.678, 2.072, 14.07], [5.918, 1.105, 14.132], [1.176, 3.556, 16.899], [10.314, 0.75, 15.834], [8.596, 6.236, 12.081], [7.605, 0.417, 13.488], [8.198, 5.459, 14.096], [8.292, 10.01, 14.88], [7.058, 0.28, 19.789], [0.028, 1.7, 14.066], [6.004, 4.718, 13.937], [1.893, 9.256, 16.905], [0.376, 2.91, 12.571], [4.876, 7.554, 12.076], [0.836, 7.062, 16.074], [3.25, 4.058, 19.339], [8.827, 0.166, 16.87], [7.494, 4.509, 16.686], [9.018, 5.257, 19.4], [4.785, 9.24, 18.192], [4.827, 4.07, 16.369], [8.534, 5.757, 17.526], [1.748, 8.104, 13.498], [6.627, 9.58, 12.487], [4.966, 5.556, 15.192]]}, "structure_after_r2SCAN": {"cell_angstrom": [10.5, 10.5, 30.0], "elements": "Si O Si Si Si O O O O Si O O Si O O O O O Si O O Si O O Si Si O Si O Si O O O O Si O O Si O Si O O O Si Si O Si Si Si O Si O O O Si O O O O O O O O Si O O O O O Si O O Hf O Hf O O O O O O Hf O O O Hf Hf O Hf O O Hf Hf Hf O O Hf O Hf O O Hf Hf Hf O Hf O O O Hf O O Hf Hf Hf O O O O O O Hf O O Hf O O O O O O O O O O Hf O O Hf Hf O O O O O O O Ta O O Ta Pr O O Ta O O O O Pr O Ta O O O O Ta O O Ta", "tags": "00001001110001000001110011011001110110111000011011000011100110111100100022121212221221212222211121112112212222112212212112211122222111111211111111111111111111111111111111", "positions_angstrom": [[8.664, 9.329, 6.448], [10.185, 8.838, 6.387], [7.684, 6.596, 6.301], [7.259, 2.282, 8.727], [4.577, 0.209, 14.31], [2.057, 10.131, 6.369], [5.978, 1.662, 7.934], [2.645, 6.086, 11.859], [3.292, 6.151, 14.36], [2.792, 2.385, 9.289], [9.453, 3.037, 5.454], [3.985, 9.291, 7.844], [4.941, 5.082, 6.474], [9.991, 2.204, 10.197], [10.035, 4.465, 7.704], [1.264, 8.725, 8.433], [8.048, 9.364, 7.968], [1.68, 3.224, 8.501], [7.469, 8.053, 8.768], [0.773, 0.072, 13.323], [3.576, 7.356, 9.757], [0.815, 9.127, 12.592], [6.226, 5.941, 5.958], [8.746, 0.332, 5.838], [5.234, 4.354, 9.405], [4.013, 6.544, 11.1], [8.416, 2.32, 7.612], [9.145, 0.858, 10.428], [4.188, 3.138, 9.506], [5.539, 1.998, 6.388], [4.389, 0.881, 6.117], [0.716, 5.834, 13.973], [10.287, 7.464, 10.126], [7.673, 1.202, 9.849], [3.386, 0.126, 7.159], [2.082, 2.247, 10.747], [0.594, 4.542, 10.249], [2.026, 5.938, 6.322], [3.389, 0.993, 15.036], [5.15, 9.166, 11.929], [6.741, 3.703, 9.355], [6.88, 1.986, 5.465], [7.811, 8.13, 5.7], [4.512, 8.522, 9.146], [0.859, 4.606, 8.618], [8.892, 0.581, 12.0], [0.653, 3.038, 10.954], [1.22, 8.806, 6.812], [2.045, 6.444, 13.324], [4.98, 5.312, 10.69], [9.922, 4.499, 6.075], [8.8, 5.603, 5.679], [1.813, 5.718, 7.923], [5.887, 7.891, 8.627], [9.095, 7.508, 11.258], [8.946, 1.94, 20.48], [4.159, 10.001, 12.916], [4.932, 5.23, 8.078], [3.539, 5.602, 5.856], [1.474, 9.222, 11.101], [9.794, 8.515, 12.401], [0.9, 5.006, 5.558], [4.857, 9.552, 10.38], [0.51, 8.894, 9.822], [7.864, 8.111, 10.336], [9.945, 10.127, 9.755], [4.967, 3.49, 6.164], [1.839, 7.519, 6.069], [6.329, 3.466, 18.925], [8.409, 1.913, 6.041], [7.998, 6.759, 7.916], [3.024, 1.074, 8.402], [6.255, 5.355, 22.918], [7.367, 3.605, 22.628], [5.945, 8.265, 16.726], [10.088, 0.103, 22.43], [4.449, 6.766, 16.837], [7.698, 1.856, 24.442], [9.86, 10.374, 18.529], [4.889, 1.853, 24.394], [10.087, 3.598, 22.426], [3.591, 0.102, 24.017], [10.36, 7.508, 18.252], [2.119, 0.102, 22.625], [7.369, 0.108, 22.628], [3.394, 6.017, 18.351], [1.004, 1.852, 22.907], [8.406, 8.153, 20.352], [1.005, 8.853, 22.909], [2.447, 8.854, 24.439], [2.446, 1.855, 24.433], [8.843, 3.603, 24.015], [1.005, 5.351, 22.908], [6.167, 2.83, 17.15], [2.729, 0.103, 19.071], [2.324, 7.467, 18.993], [6.256, 8.857, 22.916], [0.982, 2.978, 15.054], [6.601, 7.108, 20.136], [2.385, 2.043, 17.316], [4.839, 0.106, 22.434], [10.099, 7.016, 20.23], [5.058, 4.016, 20.261], [8.842, 0.105, 24.016], [7.7, 5.354, 24.444], [10.066, 3.56, 20.294], [10.141, 1.854, 24.386], [4.89, 5.354, 24.392], [2.117, 7.103, 22.626], [6.253, 1.856, 22.917], [4.902, 9.606, 15.51], [9.014, 6.841, 15.923], [3.592, 7.102, 24.018], [3.589, 3.603, 24.017], [8.906, 10.488, 20.395], [10.086, 7.102, 22.426], [4.889, 8.852, 24.389], [0.53, 8.864, 20.652], [2.446, 5.352, 24.438], [7.868, 1.697, 16.938], [1.11, 2.113, 20.804], [8.845, 7.103, 24.017], [7.699, 8.859, 24.443], [2.217, 5.156, 16.839], [2.508, 2.157, 19.404], [0.634, 5.325, 20.812], [4.838, 7.103, 22.433], [10.141, 5.351, 24.383], [4.838, 3.603, 22.434], [2.118, 3.604, 22.621], [10.141, 8.848, 24.385], [5.008, 1.28, 17.702], [7.596, 9.314, 17.104], [5.743, 8.799, 20.736], [6.62, 5.254, 20.935], [5.173, 10.499, 19.686], [10.169, 4.745, 16.806], [7.367, 7.106, 22.633], [1.28, 9.139, 18.745], [3.444, 0.167, 16.888], [0.644, 3.188, 18.632], [7.053, 6.925, 18.129], [6.341, 6.933, 15.171], [4.402, 1.933, 20.285], [4.865, 6.05, 19.596], [8.678, 2.082, 14.041], [5.936, 1.118, 14.092], [1.199, 3.592, 16.816], [10.329, 0.783, 15.801], [8.595, 6.218, 12.014], [7.618, 0.421, 13.452], [8.173, 5.521, 14.067], [8.339, 10.014, 14.827], [7.089, 0.288, 19.713], [0.028, 1.705, 14.02], [5.988, 4.737, 13.872], [1.902, 9.247, 16.815], [0.352, 2.925, 12.534], [4.856, 7.562, 12.064], [0.857, 7.07, 16.022], [3.27, 4.093, 19.267], [8.842, 0.174, 16.824], [7.508, 4.541, 16.566], [9.032, 5.292, 19.312], [4.803, 9.257, 18.111], [4.829, 4.076, 16.298], [8.543, 5.779, 17.438], [1.724, 8.09, 13.488], [6.631, 9.566, 12.472], [4.952, 5.568, 15.128]]}, "notes_on_the_results": {"known_limit": "Where our DFT code holds a lanthanide's 4f shell in the core, it uses pslibrary's PAW files with an added f projector. That projector was set by agreement with VASP, so a repeat in VASP isn't wholly independent. "}, "run_times": ["melt and quench of 2 cells with the learned potential PET-MAD, 64 runs (170 atoms): 3,091 to 5,997 s each on 4 vCPUs (AMD EPYC, Intel Xeon).", "r²SCAN relaxation in our DFT code, 128 runs (170 atoms): 136 to 836 s each on 16 vCPUs (AMD EPYC, Intel Xeon).", "HSE06 single point in our DFT code, 4 runs (170 atoms): 491 to 578 s each on 16 vCPUs (AMD EPYC)."]}